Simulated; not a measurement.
{"formula": "Pd2RhSb", "space_group": "F-43m", "property": "band gap", "method": {"name": "HSE06, without phonons or spin–orbit coupling", "program": "dft", "known_error": "In our tests HSE06 closed several narrow gaps, of up to 0.3 eV, and an optical one of 0.75 eV. A zero can also be false where the real crystal has a lower symmetry."}, "structure": {"cell": {"a": 6.33}, "sites": [["Pd", "4a", 0, 0, 0], ["Pd", "4c", 0.25, 0.25, 0.25], ["Rh", "4b", 0.5, 0.5, 0.5], ["Sb", "4d", 0.75, 0.75, 0.75]], "relaxed_in": "r²SCAN", "starting_structure": "a calculated one from the Open Quantum Materials Database"}, "values": {"band_gap_eV": 0.0, "band_gap_with_spin_orbit_eV": null}, "ground_state": {"method": "r²SCAN", "program": "dft", "energy_above_hull_meV_per_atom": 78, "band_gap_eV": 0.0, "band_gap_with_spin_orbit_eV": 0.0, "magnetic_order": "none"}, "notes_on_the_results": {"notes": ["HSE06 with spin–orbit coupling wasn't run, since so plain a metal would have no gap with it either."]}, "run_times": {"this_property": ["HSE06 single point with band energies (4 atoms, 6×6×6 k-mesh, bands at 5 k-points): 12 s on 16 vCPUs (Intel Xeon)."]}}